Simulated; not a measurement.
{"formula": "NaCd4P3", "space_group": "R-3m", "property": "quasiparticle band gap", "method": {"name": "G₀W₀ from r²SCAN with the DFT code's correction for the incomplete basis, without phonons or spin–orbit coupling, but for the values that name the coupling", "program": "The DFT code, with the basis correction from", "known_error": "In our tests on 12 compounds of Cd, G₀W₀ from r²SCAN with the basis correction and the self-energy's diagonal alone missed 12 measured band gaps by 0.1 eV on average (by 4% in the median) and by 0.3 at worst, and was too wide in 5 and too narrow in 7. Spin–orbit coupling was included in those tests."}, "notes": ["For the gap with spin–orbit coupling, each band edge is moved as the coupling moves it in r²SCAN."], "structure": {"cell": {"a": 4.346, "c": 33.447}, "sites": [["Na", "3a", 0, 0, 0], ["Cd", "6c", 0, 0, 0.2005], ["Cd", "6c", 0, 0, 0.4018], ["P", "3b", 0, 0, 0.5], ["P", "6c", 0, 0, 0.278]], "relaxed_in": "r²SCAN", "starting_structure": "a calculated one from the Open Quantum Materials Database"}, "values": {"band_gap_eV": 0.68, "gap_type": "direct", "valence_top_at": "Γ", "conduction_bottom_at": "Γ", "least_direct_gap_eV": 0.68, "numerical_error_eV": 0.25, "quasiparticle_weight_at_valence_top": 0.73, "quasiparticle_weight_at_conduction_bottom": 0.75, "gap_between_the_same_states_in_r²SCAN_eV": 0.39, "gap_between_the_same_states_with_bare_exchange_eV": 5.1, "band_gap_with_spin_orbit_eV": 0.66, "least_direct_gap_with_spin_orbit_eV": 0.66}, "measured": ["Measured on NaCd4P3 (R-3m): band gap 1.0 eV (nanostructure, diffuse reflectance)."], "ground_state": {"method": "r²SCAN", "program": "dft", "energy_above_hull_meV_per_atom": 0, "band_gap_eV": 0.39, "magnetic_order": "none"}, "notes_on_the_results": {"notes": ["On 100 k-points, with the screening and the empty bands cut off at 100 eV, G₀W₀'s gap is an unconverged 0.51 eV between the final edge states. Extrapolating the mesh, from 25 and 100 points, changes that by +0.03 eV. The DFT code's own correction for the incomplete basis, taken from two further runs on that finer mesh, one without it and one with it and with the program's own choice of bands and screening cutoff, changes it by +0.14 eV. The numerical error is about ±0.25 eV, mostly from the basis. The basis's share of that error isn't measured for this crystal, but is taken as 40% of the correction, and at least 0.25 eV.", "The compact d levels of Cd converge very slowly with the basis in GW, so where they form a band edge, the gap rests on the DFT code's correction for that basis, and may be off by a few tenths of an eV. Its accuracy isn't established for Cd, where the error may be larger.", "Spin–orbit coupling changes r²SCAN's gap by under 0.02 eV.", "As is usual, this G₀W₀ takes only the self-energy's diagonal, and linearises the quasiparticle equation. The weights Z are from the runs without the basis correction.", "The DFT code gives the quasiparticle levels and their correction for the basis, and our own scripts extrapolate them in k-points and interpolate them onto a denser mesh of k-points."]}, "run_times": {"this_property": ["G₀W₀@r²SCAN quasiparticle energies with their ground state (8 atoms, 25 k-points, 466 bands, 100 eV screening cutoff): 14 s on 4 vCPUs (AMD EPYC).", "G₀W₀@r²SCAN quasiparticle energies with their ground state (8 atoms, 100 k-points, 466 bands, 100 eV screening cutoff): 17 s on 16 vCPUs (AMD EPYC).", "r²SCAN single point with band energies (8 atoms, 144 k-points, bands at 14 k-points): 7 s on 4 vCPUs (AMD EPYC).", "G₀W₀@r²SCAN quasiparticle energies without the basis correction, with their ground state (8 atoms, 100 k-points, 466 bands, 100 eV screening cutoff): 88 s on 4 vCPUs (Intel Xeon).", "G₀W₀@r²SCAN quasiparticle energies with the basis correction, with their ground state (8 atoms, 100 k-points, 297 bands, 100 eV screening cutoff): 95 s on 4 vCPUs (Intel Xeon).", "r²SCAN+SOC single point with band energies (8 atoms, 100 k-points, with a search for the band edges over many further k-points): 8 s on 16 vCPUs (AMD EPYC).", "Together these used 20 vCPU-minutes."]}}